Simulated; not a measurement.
{"formula": "La2OsRhAs2O2", "space_group": "P-4m2", "property": "relaxed structure and formation energy", "method": {"name": "r²SCAN", "program": "dft", "known_error": "On compounds other than oxides and halides in our tests, it missed measured formation enthalpies by 0.06 eV per atom and volumes by 1.6% on average. Its competing phases and elements may have used any of our builds. Put on one zero, their energies agreed within 0.13 meV per atom in nine of ten, but about one magnetic run in fifty ended in another state."}, "notes": ["A learned potential took the relaxation's first steps, and DFT finished it. No distortion of lower symmetry was looked for, except any that an order of spins or orbitals brings, so the crystal may be unstable against one.", "The values with spin–orbit coupling rest on a further run, with no atom moved. All the others leave it out.", "The hull is built from a list of measured and predicted phases of these elements, in the same method. Most of those were relaxed by a learned potential and then loosely by DFT, which in a few left the potential's cell as it was.", "In our tests the cohesive energies of 22 transition metals missed by 0.4 eV per atom on average, and a compound carries its elements' errors in proportion.", "The states at the Fermi level are averaged over about 0.1 eV.", "A label such as O1 counts that element's sites, in the structure's order.", "Our list of phases has no other structure of this formula, so none was compared."], "structure": {"cell": {"a": 4.113, "c": 8.612}, "sites": [["La", "2g", 0, 0.5, 0.3602], ["Os", "1a", 0, 0, 0], ["Rh", "1b", 0.5, 0.5, 0], ["As", "2g", 0, 0.5, 0.8478], ["O", "1c", 0.5, 0.5, 0.5], ["O", "1d", 0, 0, 0.5]], "relaxed_in": "r²SCAN", "before_relaxation": {"source": "a calculated one from the Open Quantum Materials Database", "space_group": "P-4m2", "cell": {"a": 4.121, "c": 8.537}, "sites": [["La", "2g", 0, 0.5, 0.36], ["Os", "1a", 0, 0, 0], ["Rh", "1b", 0.5, 0.5, 0], ["As", "2g", 0, 0.5, 0.8435], ["O", "1c", 0.5, 0.5, 0.5], ["O", "1d", 0, 0, 0.5]]}}, "values": {"formation_energy_eV_per_atom": -2.068, "energy_above_hull_meV_per_atom": 0, "cohesive_energy_eV_per_atom": 6.17, "band_gap_eV": 0.0, "states_at_fermi_level_per_eV_per_atom": 0.16, "unenhanced_sommerfeld_coefficient_mJ_per_K2_per_mol_of_atoms": 0.39, "density_g_per_cm3": 8.58, "volume_Å3_per_atom": 18.21, "magnetic_order": "none", "formation_energy_with_spin_orbit_eV_per_atom": -2.062, "band_gap_with_spin_orbit_eV": 0.0, "states_at_fermi_level_with_spin_orbit_per_eV_per_atom": 0.17, "dimensions_of_bonding": 3, "is_polar": false, "nearest_neighbours_Å": {"La–O": 2.38, "Os–As": 2.44, "Rh–As": 2.44}, "neighbours": {"La": "4 O at 2.38 Å and 4 As at 3.42 Å", "Os": "4 As at 2.44 Å and 4 Rh at 2.91 Å [OsAs₄ tetrahedron, angles 107 to 115°]", "Rh": "4 As at 2.44 Å and 4 Os at 2.91 Å [RhAs₄ tetrahedron, angles 107 to 115°]", "As": "2 Os at 2.44 Å, 2 Rh at 2.44 Å and 4 La at 3.42 Å", "O1": "4 La at 2.38 Å", "O2": "4 La at 2.38 Å"}, "shortest_distances_of_other_pairs_Å": {"La–Os": 3.72, "La–Rh": 3.72, "La–La": 3.78}, "lowest_mixture_of_other_formulas": [{"formula": "LaRhAsO", "space_group": "P4/nmm", "share_of_atoms": 0.5, "formation_energy_eV_per_atom": -2.168, "structure_is_from": "Alexandria"}, {"formula": "La4As3O4", "space_group": "Amm2", "share_of_atoms": 0.344, "formation_energy_eV_per_atom": -2.764, "structure_is_by_analogy": true}, {"formula": "Os", "share_of_atoms": 0.109}, {"formula": "OsAs2", "space_group": "Pnnm", "share_of_atoms": 0.047, "formation_energy_eV_per_atom": -0.282, "structure_is_from": "the Materials Project"}], "energy_above_that_mixture_meV_per_atom": -21}, "notes_on_the_results": {"notes": ["Through its 4 As and 4 O, La shares faces with 4 La, edges with 4 La, 2 Os and 2 Rh, and corners with 4 La, 4 Os and 4 Rh. Through its 4 As, Os shares edges with 4 La and 4 Rh, and corners with 8 La and 4 Os (Os–As–Os 115°). Through its 4 As, Rh shares edges with 4 La and 4 Os, and corners with 8 La and 4 Rh (Rh–As–Rh 115°).", "The formation energy is relative to double hcp La, hcp Os, fcc Rh, black As (not its usual form) and O₂ molecules.", "No lower state came from starting with parallel spins."]}, "run_times": {"relaxation_and_ground_state": ["The learned potential PET-MAD, first guess at the structure, which DFT may not use (8 atoms): 11 s on 4 vCPUs (AMD EPYC).", "r²SCAN single point, 5 runs (8 atoms): from 12 s (216 k-points, light settings) to 26 s (576 k-points) on 4 vCPUs (Intel Xeon), summing to 99 s.", "r²SCAN relaxation (8 atoms, 294 k-points, 6 steps): 32 s on 4 vCPUs (Intel Xeon).", "r²SCAN single point with band energies (8 atoms, 294 k-points, bands at 160 k-points): 32 s on 4 vCPUs (Intel Xeon).", "r²SCAN single point with density of states (8 atoms, 128 k-points, 1,024-point k-mesh for the density of states): 25 s on 4 vCPUs (Intel Xeon).", "r²SCAN+SOC single point with density of states (8 atoms, 128 k-points, 1,024-point k-mesh for the density of states): 27 s on 16 vCPUs (Intel Xeon).", "Together these used 20 vCPU-minutes."]}}